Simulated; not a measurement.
{"series": "Capture at the levels of Ga_Si–O_C in 4H-SiC", "what_changes": "the charge", "about": "These values are gathered from the members' own records, and the series may have further members that aren't given here. A pair of members is compared in the methods that have both. The methods disagree on it if two put it in opposite orders, each by more than any stated margin, and it's otherwise too close to tell if one is within that margin. Signs are counted likewise. A percentage is null where the mean size is within the margin. Agreement between methods doesn't show that they're right.", "quantities": [{"quantity": "the level above the valence band, in eV", "methods_and_checks": ["DFT, in supercells of 120 to 224 sites, with the screened hybrid HSE06, r²SCAN with 1/ε∞ of exact exchange (DD-r²SCAN), the middle-range hybrid HISS and plain r²SCAN. Each has its own band edges and its own curves, along the line between the two charges' minima. A small v is a vacancy. HSE06's levels passed their lab check, missing 55 measured ones, mostly in Si, Ge and GaN, by 0.13 eV on average (10% of the gap), while HISS's and r²SCAN's failed it. HSE06's differences within a host missed by 0.14 eV, nearly their own mean size, its only three in oxides were about 0.4 eV too shallow, and no gate oxide or silicon nitride was checked."], "members": [{"member": "(+1/0)", "note": "It lies on the hexagonal site of Si and the quasi-cubic site of C. Its own record has further notes.", "HSE06": 2.73, "DD-r²SCAN": 2.84, "HISS": 3.11, "r²SCAN": 2.28}, {"member": "(0/-1)", "note": "It lies on the hexagonal site of Si and the quasi-cubic site of C.", "HSE06": 2.94, "DD-r²SCAN": 3.14, "HISS": 3.35, "r²SCAN": 2.58}], "agreement": {"margin": 0.03, "all methods": {"on_each_member's_sign": {"agree": 2, "disagree": 0}, "on_each_pair's_order": {"disagree": 0}}, "DD-r²SCAN against HSE06": {"on_each_member's_sign": {"agree": 2, "disagree": 0}, "on_each_pair's_order": {"disagree": 0}, "mean_difference": 0.155, "mean_absolute_difference_as_percent_of_the_mean_size": 5.5, "mean_absolute_difference_in_changes_between_members_as_percent_of_their_mean_size": 42.9}, "HISS against HSE06": {"on_each_member's_sign": {"agree": 2, "disagree": 0}, "on_each_pair's_order": {"disagree": 0}, "mean_difference": 0.395, "mean_absolute_difference_as_percent_of_the_mean_size": 13.9, "mean_absolute_difference_in_changes_between_members_as_percent_of_their_mean_size": 14.3}, "r²SCAN against HSE06": {"on_each_member's_sign": {"agree": 2, "disagree": 0}, "on_each_pair's_order": {"disagree": 0}, "mean_difference": -0.405, "mean_absolute_difference_as_percent_of_the_mean_size": 14.3, "mean_absolute_difference_in_changes_between_members_as_percent_of_their_mean_size": 42.9}}}, {"quantity": "the mean of the two charges' relaxation energies, in eV", "methods_and_checks": ["DFT, in supercells of 120 to 224 sites, with the screened hybrid HSE06, r²SCAN with 1/ε∞ of exact exchange (DD-r²SCAN), the middle-range hybrid HISS and plain r²SCAN. Each has its own band edges and its own curves, along the line between the two charges' minima. A small v is a vacancy. These missed their lab check: 20 in HSE06, mostly in GaN, were too large by 0.17 eV on average (53% of their mean), as an offset and not a factor, though changes within a host were good to 28%."], "members": [{"member": "(+1/0)", "note": "It lies on the hexagonal site of Si and the quasi-cubic site of C. Its own record has further notes.", "HSE06": 0.44, "DD-r²SCAN": 0.57, "HISS": 0.63, "r²SCAN": 0.42}, {"member": "(0/-1)", "note": "It lies on the hexagonal site of Si and the quasi-cubic site of C. In r²SCAN the relaxation energy of Ga_Si–O_C(-1) is from a calculated point that the curves leave out, where the carrier has partly spread.", "HSE06": 0.64, "DD-r²SCAN": 0.69, "HISS": 0.79, "r²SCAN": 0.56}], "agreement": {"margin": 0.03, "all methods": {"on_each_member's_sign": {"agree": 2, "disagree": 0}, "on_each_pair's_order": {"disagree": 0}}, "DD-r²SCAN against HSE06": {"on_each_member's_sign": {"agree": 2, "disagree": 0}, "on_each_pair's_order": {"disagree": 0}, "mean_difference": 0.09, "mean_absolute_difference_as_percent_of_the_mean_size": 16.7, "mean_absolute_difference_in_changes_between_members_as_percent_of_their_mean_size": 40.0}, "HISS against HSE06": {"on_each_member's_sign": {"agree": 2, "disagree": 0}, "on_each_pair's_order": {"disagree": 0}, "mean_difference": 0.17, "mean_absolute_difference_as_percent_of_the_mean_size": 31.5, "mean_absolute_difference_in_changes_between_members_as_percent_of_their_mean_size": 20.0}, "r²SCAN against HSE06": {"on_each_member's_sign": {"agree": 2, "disagree": 0}, "on_each_pair's_order": {"disagree": 0}, "mean_difference": -0.05, "mean_absolute_difference_as_percent_of_the_mean_size": 9.3, "mean_absolute_difference_in_changes_between_members_as_percent_of_their_mean_size": 30.0}}}, {"quantity": "the classical barrier to capturing an electron, in eV, where the level is in the gap and the curves give one under 2.5", "methods_and_checks": ["DFT, in supercells of 120 to 224 sites, with the screened hybrid HSE06, r²SCAN with 1/ε∞ of exact exchange (DD-r²SCAN), the middle-range hybrid HISS and plain r²SCAN. Each has its own band edges and its own curves, along the line between the two charges' minima. A small v is a vacancy. These missed their lab check: half of 16 in HSE06 were 0.12 to 2.3 eV where the measured activation energy is under 0.09, so a high one doesn't show that the real capture is slow."], "members": [{"member": "(+1/0)", "note": "It lies on the hexagonal site of Si and the quasi-cubic site of C. Its own record has further notes.", "r²SCAN": 0.05}, {"member": "(0/-1)", "note": "It lies on the hexagonal site of Si and the quasi-cubic site of C.", "HSE06": 0.03, "DD-r²SCAN": 0.0, "HISS": 0.02, "r²SCAN": 0.09}]}]}